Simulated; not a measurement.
{"formula": "LiTl3Mo2O8", "space_group": "P6_3mc", "property": "effective masses", "method": {"name": "r²SCAN without spin–orbit coupling or phonons, as the bare bands' conductivity masses, averaged over each edge's carriers at 300 K", "program": "The DFT code and BoltzTraP2 26.3.1"}, "notes": ["A carrier's mass is the harmonic mean over directions.", "The distance to the next band is the least at one k-point, among the states within 0.1 eV of the edge.", "Spin–orbit coupling on its heavy atoms can change the masses markedly.", "Coordinates of k are in the reciprocal axes of the conventional cell.", "The remaining notes are on the crystal's structure and ground state.", "In a wide-gap oxide of Ti, V, Nb, Ta, Mo or W, the gap in r²SCAN is typically 0 to 15% below the measured edge of absorption, by our tests.", "With spin–orbit coupling a gap in r²SCAN is usually too narrow, so it needn't be nearer the real one than the gap without."], "caution": "Some of these results are doubtful; see the notes after them.", "structure": {"cell": {"a": 6.007, "c": 15.779}, "sites": [["Li", "2b", "1/3", "2/3", 0], ["Tl", "2a", 0, 0, 0.1021], ["Tl", "2a", 0, 0, 0.3575], ["Tl", "2b", "1/3", "2/3", 0.199], ["Mo", "2b", "1/3", "2/3", 0.5023], ["Mo", "2b", "1/3", "2/3", 0.7724], ["O", "2b", "1/3", "2/3", 0.391], ["O", "2b", "1/3", "2/3", 0.8824], ["O", "6c", 0.1711, 0.8289, 0.7366], ["O", "6c", 0.4932, 0.5068, 0.5421]], "relaxed_in": "r²SCAN", "starting_structure": "a measured one from the Crystallography Open Database"}, "values": {"electron_mass_mₑ": 5.0, "electron_masses_by_direction_mₑ": {"in the ab plane": 5.1, "along c": 4.8}, "electron_density_of_states_mass_mₑ": 10, "effective_density_of_conduction_states_at_300_K_per_cm3": 8.2e+20, "conduction_bottom_at": "near k = (0.24, 0, 0)", "distance_to_the_next_conduction_band_eV": 0.0, "hole_mass_mₑ": 1.6, "hole_masses_by_direction_mₑ": {"in the ab plane": 1.1, "along c": 35}, "hole_density_of_states_mass_mₑ": 5.3, "effective_density_of_valence_states_at_300_K_per_cm3": 3e+20, "valence_top_at": "M", "distance_to_the_next_valence_band_eV": 0.0}, "ground_state": {"method": "r²SCAN", "program": "dft", "energy_above_hull_meV_per_atom": 0, "magnetic_order": "none"}, "notes_on_the_results": {"notes": ["A check of the slopes at some points suggests that the interpolation makes the electrons about 7% too light."], "on_the_method": {"known_error": "We have no test on bands as narrow as its electrons', whose masses depend strongly on the functional, and whose real carriers often hop as small polarons."}}, "run_times": {"this_property": ["r²SCAN single point with band energies, 5 runs (28 atoms, 32 k-points): from 14 s (bands at 16 k-points) to 2.0 min (bands at 320 k-points) on 16 vCPUs (AMD EPYC), summing to 6.1 min.", "r²SCAN single point with band energies (28 atoms, 32 k-points, bands at 1 k-point): 25 s on 4 vCPUs (AMD EPYC).", "BoltzTraP2, band interpolation and Boltzmann transport (28 atoms, 13 bands, 222 irreducible k-points): 5 s on 4 vCPUs (Intel Xeon).", "Together these used 1.7 vCPU-hours."]}}